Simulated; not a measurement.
{"formula": "MgAl2S4", "space_group": "I-4", "property": "Bader charges", "method": {"name": "r²SCAN, with Bader's analysis of the density", "program": "our DFT code", "known_error": "In our tests on over 100 crystals, our DFT code's and VASP's mean charges of an element differed by 0.01 e in the median, and by about 0.3 e at most, in perchlorates, where our DFT code's match a calculation with all the electrons."}, "notes": ["A Bader charge is not an oxidation state: in a salt it's usually smaller, and in an alloy it also counts how the atoms share the space.", "Our own script averages the atoms' charges, and gives any maximum of the density on a bond between two like atoms of a non-metal or metalloid to those atoms.", "The remaining notes are on the crystal's structure and ground state.", "The gap in r²SCAN is typically 20 to 30% too narrow, by our tests."], "values": {"mean_charges_e": {"Mg": 1.68, "Al": 2.35, "S": -1.59}, "mean_basin_volumes_Å3": {"Mg": 6.5, "Al": 5.2, "S": 34.5}}, "structure": {"cell": {"a": 5.525, "c": 10.157}, "sites": [["Mg", "2a", 0, 0, 0], ["Al", "2b", 0, 0, 0.5], ["Al", "2c", 0, 0.5, 0.25], ["S", "8g", 0.2275, 0.242, 0.3696]], "relaxed_in": "r²SCAN", "starting_structure": "a calculated one from the Open Quantum Materials Database"}, "ground_state": {"method": "r²SCAN", "program": "our DFT code", "energy_above_hull_meV_per_atom": 7, "magnetic_order": "none"}, "notes_on_the_results": {"notes": ["The remaining notes are on the crystal's structure and ground state.", "The crystal lies 7 meV per atom above another structure of this formula, a measured one (COD 1536643) in space group Pnma."]}, "run_times": {"this_property": ["Our DFT code, r²SCAN single point with Bader charges (7 atoms, 245 k-points): 11 s on 4 vCPUs (AMD EPYC)."]}}